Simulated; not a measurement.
{"formula": "C10H12O4", "space_group": "P-1", "property": "orbital make-up of the electronic states", "method": {"name": "r²SCAN+rVV10, with Löwdin's projections of the states", "program": "our DFT code", "known_error": "In our tests on 61 crystals, our DFT code and VASP agreed within 0.05 eV on a centre and 1 point on a share nine times in ten, but another choice of orbitals often changes a share by 10 to 60% of itself, and typically moves a centre by 0.1 eV, or by 0.3 for an early metal's d and 0.7 for a metal's p."}, "notes": ["Our DFT code projects the states on free atoms' orbitals, made orthogonal by Löwdin's method, and our own script averages over energy, so counts and shares are approximate.", "A shell's centre is the mean energy of the middle 80% of its filled states, over all its element's atoms, and its marks are the means around their 10% and 90% points. Its count includes its share of the bonds, so a formally empty shell has one too.", "What a shell has below the lowest energy that is counted, as in the 2s bands of N, O and F, is left out, so its count can be short.", "Energies are from the valence-band top, and states are counted down to −12 eV. A shell may have gaps between its marks, so its centre is a mean and needn't be a level. Weight in a distant band can pull a mark far out, and the centre too.", "The shares of the highest filled and the lowest empty state are means over any states that are degenerate with them. Those within 0.3 eV can differ, since a flatter band nearby can outweigh that state.", "The rest of the states lies in shells that aren't named, such as most elements' outer s, or in no orbital, as between the atoms."], "caution": "The crystal's structure or ground state is in some doubt; see the notes after the results.", "structure": {"cell": {"a": 5.848, "b": 7.281, "c": 11.222, "alpha": 93.4, "beta": 91.65, "gamma": 105.1}, "sites": [["C", "2i", -0.0096, 0.1903, 0.4379], ["C", "2i", 0.0518, 0.757, 0.9811], ["C", "2i", 0.081, 0.7447, 0.4468], ["C", "2i", 0.1466, 0.7009, 0.8696], ["C", "2i", 0.2168, 0.2508, 0.4059], ["C", "2i", 0.2901, 0.2858, 0.9071], ["C", "2i", 0.3038, 0.1961, 0.2955], ["C", "2i", 0.3733, 0.7789, 0.8426], ["C", "2i", 0.4012, 0.7492, 0.3246], ["C", "2i", 0.4687, 0.7282, 0.7335], ["H", "2i", 0.0285, 0.5938, 0.809], ["H", "2i", 0.1452, 0.9052, 0.6208], ["H", "2i", 0.1956, 0.3103, 0.827], ["H", "2i", 0.1839, 0.092, 0.2333], ["H", "2i", 0.2914, 0.1363, 0.9064], ["H", "2i", 0.3427, 0.3491, 0.4685], ["H", "2i", 0.3309, 0.813, 0.2512], ["H", "2i", 0.348, 0.5945, 0.3085], ["H", "2i", 0.3507, 0.6225, 0.6715], ["H", "2i", 0.4702, 0.3775, 0.9144], ["H", "2i", 0.4067, 0.201, 0.6659], ["H", "2i", 0.4892, 0.8853, 0.9048], ["O", "2i", 0.0529, 0.3519, 0.6321], ["O", "2i", 0.1616, 0.8726, 0.0593], ["O", "2i", 0.178, 0.3358, 0.0123], ["O", "2i", 0.3162, 0.8047, 0.4365]], "relaxed_in": "r²SCAN+rVV10", "starting_structure": "a measured one from the Crystallography Open Database"}, "values": {"filled_shells": {"C 2p": {"electrons_per_atom": 2.7, "centre_eV": -5.16, "lower_mark_eV": -8.9, "upper_mark_eV": -1.7}, "H 1s": {"electrons_per_atom": 0.7, "centre_eV": -5.6, "lower_mark_eV": -9.5, "upper_mark_eV": -2.9}, "O 2p": {"electrons_per_atom": 4.4, "centre_eV": -3.92, "lower_mark_eV": -7.6, "upper_mark_eV": -1.3}}, "shares_within_0.3_eV_of_the_valence_band_top_percent": {"C 2p": 87, "O 2p": 12, "the rest": 1}, "shares_within_0.3_eV_of_the_conduction_band_bottom_percent": {"C 2p": 82, "O 2p": 15, "H 1s": 1, "the rest": 2}, "shares_of_the_highest_filled_state_percent": {"C 2p": 87, "O 2p": 12, "the rest": 1}, "shares_of_the_lowest_empty_state_percent": {"C 2p": 84, "O 2p": 13, "H 1s": 1, "the rest": 2}}, "ground_state": {"method": "r²SCAN+rVV10", "program": "our DFT code", "energy_above_hull_meV_per_atom": 228, "magnetic_order": "none"}, "notes_on_the_results": {"notes": ["The remaining notes are on the crystal's structure and ground state.", "Its volume ends 8% smaller than in the measured structure from which it began. The calculation leaves out thermal and zero-point expansion.", "Another structure of this formula, in space group P2_1/c, made of separate C₅H₆O₂ molecules, lies 18 meV per atom below the crystal.", "In our tests on crystals of molecules, so narrow a gap in r²SCAN+rVV10 was typically 25 to 40% narrower than HSE06's, which may itself be too narrow."]}, "run_times": {"this_property": ["Our DFT code, r²SCAN+rVV10 single point with density of states (52 atoms, 60 k-points, 400-point k-mesh for the density of states): 87 s on 16 vCPUs (AMD EPYC)."]}}